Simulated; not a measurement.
{"material": "amorphous SiO₂/largely crystalline HfO₂ with an oxide layer of 50% Hg and 50% Mo", "family": "dipole layers between amorphous silica and largely crystalline hafnia", "design": {"dopant": "Mo", "codopant": "Hg", "share": 50}, "added_cations_1e14_per_cm2": {"Hg": 3.63, "Mo": 3.63}, "method": "Learned potentials made this structure. NEP89 quenched the two films, and PET-MAD relaxed them, and then, with every mass set to 25 u, melted the middle of the stack at 5000 K, held it at 3200 K for 4.5 ps, cooled it to 1400 K in 9 ps and then to 100 K, and relaxed it. r²SCAN at 500 eV (PAW, Γ point, dipole correction) then relaxed it for up to 12 steps, towards 0.12 eV/Å. Atoms tagged 0 stayed where the potentials put them, and those tagged 2 moved as one body. The undoped stacks' and crystalline oxides' values were calculated beforehand in the DFT code, with the same PAW files. A threshold shift is the vacuum step of a blank, which is the same stack with a layer of HfO₂, less this stack's.", "check_against_measurements": "This method missed its check: for six elements, differences between mean shifts were 0.32 V off, where 0.25 was allowed and predicting no change gives 0.44. That supports a large change's direction, and not its size. The other quantities are unchecked. No measured shift was compared for Hg. No measured shift was compared for Mo.", "limits": "There is no silicon channel, gate metal or fixed charge, and the layer was put at the interface by hand. The potentials have no explicit long-range electrostatics. PET-MAD's energies favour large dipoles more than r²SCAN's do, so it probably exaggerates differences between layers. The slab's free faces can set its gap. The melt's height is fixed by an assumed volume for each oxide, which the added thickness mostly repeats.", "note": "This is one small glass. Its step scatters from glass to glass by 0.6 to 1.2 V, depending on the layer, so only the mean of many is a prediction. A state's shares are as the DFT code divides it among the atoms, and another division would give other shares.", "zero_of_the_shifts": "The blank only adds HfO₂ to HfO₂, which should shift nothing, yet its vacuum step lies 0.26 ± 0.05 V from that of the stack with no layer, for an unknown cause. So the zero of these shifts is unsure by about that much, and those from the blank were mostly more negative than the measured ones.", "threshold_shift_of_all_cells_V": {"mean": -0.669, "standard_error": 0.073, "cells": 98, "mean_from_the_stack_with_no_layer": -0.416}, "r2SCAN": {"vacuum_step_hafnia_less_silica_eV": -1.679, "slab_gap_eV": 2.252, "highest_filled_state_shares": {"O": 0.95, "Si": 0.04, "Hf": 0.0, "Mo": 0.0, "Hg": 0.01}, "lowest_empty_state_shares": {"O": 0.39, "Si": 0.0, "Hf": 0.05, "Mo": 0.45, "Hg": 0.12}, "threshold_shift_V": 0.057, "largest_force_left_eV_per_angstrom": 0.742, "dopants": {"Hg": {"effective_coordination_number": 3.41, "oxygen_bond_angstrom": 2.187, "share_of_its_oxygens_on_Si": 0.09, "share_of_its_oxygens_on_Hf": 0.73}, "Mo": {"effective_coordination_number": 4.06, "oxygen_bond_angstrom": 1.787, "share_of_its_oxygens_on_Si": 0.17, "share_of_its_oxygens_on_Hf": 0.5}}, "Si_O_Si_bridges": 46, "oxygens_on_one_Si": 5, "O_O_bonds": 0}, "structure_from_the_learned_potentials": {"cell_angstrom": [10.5, 10.5, 30.0], "elements": "O Si O Si O O O Si Si Si Si O O O O O O O Si O O O O O O O O Si Si O O O Si Si Si Si O O O O O Si O Si Si O O Si O O O Si Si Si O O Si O O O O O O O O O O Si Si O O Si O O O O Hf O Hf O Hf O O O O O O O Hf O O O O Hf O Hf Hf Hf Hf Hf O O O O O O O O Hf Hf O O O O O O O O Hf Hf O O Hf O Hf O O Hf O Hf O Hf O O Hf O Hf O Hf Hf O Hf O O O O Mo O Mo Hg Hg O O O Hg O Mo O O O O O O O Mo O Hg O", "tags": "111000110111011110001100110111010010110011110001111000000001000001000001122112111111121221121221221122221211112111222112122222222112112122121122111111111111111111111111", "positions_angstrom": [[8.364, 5.605, 12.092], [4.633, 3.913, 13.008], [6.225, 2.522, 9.888], [8.991, 2.382, 6.438], [5.299, 9.043, 7.337], [9.316, 6.219, 5.352], [1.726, 0.794, 13.684], [7.571, 0.347, 11.466], [4.609, 7.704, 7.92], [1.707, 3.852, 11.474], [5.214, 1.811, 11.023], [1.993, 0.224, 10.755], [9.418, 9.768, 7.699], [7.756, 1.322, 12.73], [7.164, 5.267, 9.851], [3.583, 8.232, 14.403], [4.144, 5.388, 9.695], [3.86, 3.095, 8.225], [1.38, 1.75, 6.797], [6.755, 5.609, 5.344], [3.072, 4.101, 12.343], [4.538, 7.906, 9.495], [10.026, 8.776, 5.351], [5.055, 3.831, 6.085], [6.003, 4.399, 12.205], [8.365, 1.076, 10.206], [8.08, 2.36, 7.792], [4.437, 6.738, 10.587], [9.849, 5.939, 11.491], [10.13, 7.476, 12.009], [10.437, 7.407, 7.549], [5.948, 0.34, 11.191], [5.292, 5.45, 6.018], [2.692, 6.386, 6.369], [2.757, 1.004, 9.541], [8.342, 5.941, 8.977], [5.835, 6.773, 11.407], [9.715, 5.793, 9.858], [0.071, 2.704, 6.71], [8.96, 0.892, 5.733], [1.986, 4.065, 9.865], [1.26, 0.8, 12.122], [0.551, 4.942, 11.904], [9.801, 8.965, 11.444], [9.948, 10.167, 6.201], [8.339, 5.241, 7.537], [8.464, 3.611, 5.519], [7.36, 1.649, 9.072], [8.212, 9.342, 11.593], [0.017, 10.216, 12.188], [4.923, 2.34, 12.506], [4.161, 2.634, 6.703], [5.199, 0.071, 7.852], [8.218, 5.172, 5.918], [0.951, 0.298, 6.198], [2.693, 2.35, 6.031], [10.4, 7.28, 5.919], [2.547, 5.174, 7.462], [3.906, 0.121, 8.83], [10.298, 8.862, 9.902], [8.208, 7.57, 8.818], [5.4, 6.366, 7.385], [3.919, 6.022, 5.334], [6.625, 0.3, 8.559], [1.715, 1.569, 8.36], [1.032, 2.386, 11.756], [4.995, 1.237, 6.726], [9.597, 8.398, 8.549], [3.162, 4.442, 8.79], [3.12, 7.67, 7.263], [1.366, 6.71, 5.517], [6.869, 5.502, 11.455], [5.468, 6.317, 21.002], [1.854, 9.708, 24.661], [1.856, 6.21, 24.666], [8.362, 1.84, 18.375], [3.984, 4.503, 20.527], [1.853, 2.708, 24.662], [9.438, 3.184, 17.441], [0.133, 6.186, 20.974], [4.141, 0.894, 20.566], [0.093, 4.026, 18.837], [9.96, 0.128, 15.692], [2.918, 3.98, 18.747], [2.817, 0.977, 19.006], [4.26, 4.46, 22.652], [1.624, 9.913, 16.991], [9.509, 4.466, 22.651], [3.005, 7.959, 24.237], [5.377, 9.657, 21.0], [5.718, 0.787, 19.129], [9.513, 7.958, 22.652], [4.46, 5.582, 13.733], [3.002, 0.958, 24.234], [6.78, 0.961, 22.848], [1.442, 0.904, 15.703], [0.419, 9.708, 23.132], [5.67, 6.21, 23.136], [1.562, 9.761, 19.283], [9.518, 7.823, 20.519], [9.506, 0.965, 22.649], [1.534, 4.46, 22.847], [9.546, 9.712, 24.6], [9.544, 2.712, 24.602], [5.476, 8.054, 19.012], [9.547, 6.21, 24.608], [5.534, 4.52, 19.217], [0.061, 9.698, 20.998], [6.677, 2.797, 19.252], [9.391, 4.486, 20.508], [6.784, 4.461, 22.846], [4.805, 3.473, 14.642], [2.981, 6.175, 20.564], [0.268, 0.997, 19.078], [4.256, 0.96, 22.652], [7.107, 6.21, 24.665], [4.297, 9.711, 24.61], [8.058, 4.461, 18.798], [9.351, 1.101, 20.488], [8.251, 0.96, 24.234], [2.824, 9.745, 20.919], [4.297, 6.207, 24.605], [8.256, 7.959, 24.236], [1.539, 7.959, 22.846], [3.002, 4.458, 24.236], [7.103, 2.712, 24.663], [6.787, 7.958, 22.848], [5.666, 2.711, 23.136], [7.105, 9.708, 24.662], [3.932, 7.943, 20.513], [7.193, 6.397, 14.487], [5.667, 9.709, 23.137], [0.22, 2.738, 21.022], [8.173, 6.097, 20.766], [0.417, 2.71, 23.133], [2.913, 2.705, 20.922], [8.254, 4.46, 24.235], [1.531, 0.959, 22.845], [1.613, 2.598, 19.408], [0.419, 6.211, 23.136], [5.447, 2.615, 20.952], [6.732, 6.207, 19.358], [4.262, 7.965, 22.655], [4.293, 2.709, 24.604], [2.88, 8.34, 18.862], [0.072, 8.298, 18.858], [7.873, 5.961, 15.97], [3.705, 1.981, 10.428], [6.615, 9.549, 19.134], [8.73, 0.695, 14.283], [9.603, 9.118, 17.13], [5.812, 2.731, 17.258], [1.697, 6.287, 14.073], [0.631, 2.479, 16.592], [2.556, 5.559, 17.456], [9.232, 7.017, 16.304], [3.197, 6.817, 13.479], [7.95, 10.181, 20.27], [3.428, 1.406, 16.049], [6.642, 6.254, 17.23], [7.901, 7.974, 19.257], [8.521, 4.207, 15.981], [3.208, 7.074, 11.601], [8.15, 2.759, 20.762], [5.061, 2.092, 15.793], [6.109, 0.921, 15.162], [2.334, 7.913, 16.566], [7.114, 9.784, 17.516]]}, "structure_after_r2SCAN": {"cell_angstrom": [10.5, 10.5, 30.0], "elements": "O Si O Si O O O Si Si Si Si O O O O O O O Si O O O O O O O O Si Si O O O Si Si Si Si O O O O O Si O Si Si O O Si O O O Si Si Si O O Si O O O O O O O O O O Si Si O O Si O O O O Hf O Hf O Hf O O O O O O O Hf O O O O Hf O Hf Hf Hf Hf Hf O O O O O O O O Hf Hf O O O O O O O O Hf Hf O O Hf O Hf O O Hf O Hf O Hf O O Hf O Hf O Hf Hf O Hf O O O O Mo O Mo Hg Hg O O O Hg O Mo O O O O O O O Mo O Hg O", "tags": "111000110111011110001100110111010010110011110001111000000001000001000001122112111111121221121221221122221211112111222112122222222112112122121122111111111111111111111111", "positions_angstrom": [[8.402, 5.541, 12.075], [4.686, 3.822, 13.018], [6.231, 2.501, 9.889], [8.991, 2.382, 6.438], [5.299, 9.043, 7.337], [9.316, 6.219, 5.352], [1.898, 0.652, 13.605], [7.626, 0.324, 11.474], [4.609, 7.704, 7.92], [1.749, 3.826, 11.502], [5.234, 1.765, 11.005], [1.998, 0.194, 10.706], [9.418, 9.768, 7.699], [7.894, 1.233, 12.771], [7.159, 5.276, 9.852], [4.062, 8.286, 14.296], [4.175, 5.358, 9.691], [3.86, 3.095, 8.225], [1.38, 1.75, 6.797], [6.755, 5.609, 5.344], [3.114, 4.092, 12.392], [4.578, 7.881, 9.506], [10.026, 8.776, 5.351], [5.055, 3.831, 6.085], [6.035, 4.333, 12.199], [8.382, 1.078, 10.21], [8.08, 2.36, 7.792], [4.484, 6.694, 10.568], [9.883, 5.898, 11.478], [10.155, 7.434, 12.005], [10.437, 7.407, 7.549], [6.002, 0.32, 11.213], [5.292, 5.45, 6.018], [2.692, 6.386, 6.369], [2.762, 1.008, 9.52], [8.342, 5.941, 8.977], [5.84, 6.715, 11.46], [9.724, 5.77, 9.852], [0.071, 2.704, 6.71], [8.96, 0.892, 5.733], [2.017, 4.056, 9.896], [1.317, 0.746, 12.09], [0.596, 4.923, 11.933], [9.834, 8.926, 11.432], [9.948, 10.167, 6.201], [8.339, 5.241, 7.537], [8.464, 3.611, 5.519], [7.376, 1.638, 9.068], [8.25, 9.307, 11.567], [0.067, 10.168, 12.184], [4.947, 2.266, 12.502], [4.161, 2.634, 6.703], [5.199, 0.071, 7.852], [8.218, 5.172, 5.918], [0.951, 0.298, 6.198], [2.693, 2.35, 6.031], [10.4, 7.28, 5.919], [2.547, 5.174, 7.462], [3.906, 0.121, 8.83], [10.332, 8.829, 9.896], [8.208, 7.57, 8.818], [5.4, 6.366, 7.385], [3.919, 6.022, 5.334], [6.625, 0.3, 8.559], [1.715, 1.569, 8.36], [1.094, 2.351, 11.798], [4.995, 1.237, 6.726], [9.597, 8.398, 8.549], [3.162, 4.442, 8.79], [3.12, 7.67, 7.263], [1.366, 6.71, 5.517], [6.898, 5.45, 11.46], [5.964, 6.059, 20.847], [2.368, 9.443, 24.498], [2.369, 5.945, 24.502], [8.758, 1.616, 18.184], [4.45, 4.238, 20.393], [2.366, 2.442, 24.498], [9.769, 2.993, 17.264], [0.627, 5.918, 20.769], [4.601, 0.659, 20.382], [0.447, 3.789, 18.698], [10.184, -0.051, 15.672], [3.103, 4.018, 18.703], [3.248, 0.752, 18.83], [4.773, 4.195, 22.488], [1.896, 9.67, 16.878], [10.022, 4.201, 22.487], [3.518, 7.694, 24.074], [5.895, 9.393, 20.842], [6.173, 0.534, 19.012], [10.026, 7.693, 22.489], [4.516, 5.507, 13.776], [3.515, 0.693, 24.071], [7.293, 0.696, 22.685], [1.657, 0.69, 15.61], [0.932, 9.443, 22.968], [6.183, 5.945, 22.973], [1.924, 9.564, 19.045], [9.978, 7.55, 20.361], [10.019, 0.7, 22.486], [2.048, 4.195, 22.684], [10.059, 9.447, 24.436], [10.057, 2.447, 24.438], [5.936, 7.808, 18.856], [10.06, 5.945, 24.444], [5.93, 4.264, 19.055], [0.562, 9.407, 20.782], [7.08, 2.537, 19.067], [9.813, 4.214, 20.376], [7.297, 4.196, 22.682], [4.923, 3.368, 14.638], [3.472, 6.011, 20.471], [0.689, 0.738, 18.921], [4.769, 0.694, 22.488], [7.62, 5.944, 24.501], [4.81, 9.446, 24.446], [8.451, 4.23, 18.635], [9.803, 0.857, 20.357], [8.764, 0.695, 24.07], [3.337, 9.395, 20.531], [4.81, 5.942, 24.442], [8.769, 7.694, 24.072], [2.052, 7.694, 22.682], [3.515, 4.192, 24.072], [7.616, 2.447, 24.499], [7.3, 7.693, 22.684], [6.179, 2.446, 22.972], [7.618, 9.443, 24.499], [4.527, 7.707, 20.409], [7.242, 6.047, 14.367], [6.18, 9.444, 22.973], [0.707, 2.484, 20.851], [8.648, 5.852, 20.62], [0.93, 2.445, 22.969], [3.413, 2.439, 20.701], [8.767, 4.195, 24.072], [2.044, 0.694, 22.682], [2.043, 2.388, 19.223], [0.932, 5.946, 22.972], [5.91, 2.378, 20.794], [7.202, 5.934, 19.188], [4.775, 7.7, 22.491], [4.806, 2.444, 24.44], [3.339, 7.963, 18.427], [0.628, 7.862, 18.67], [8.096, 5.671, 15.769], [3.715, 1.958, 10.437], [7.106, 9.296, 18.997], [8.888, 0.519, 14.294], [10.039, 8.676, 16.87], [6.104, 2.455, 17.136], [1.92, 6.487, 14.217], [0.978, 2.293, 16.502], [2.021, 5.95, 18.532], [9.489, 6.741, 15.976], [3.399, 6.828, 13.463], [8.465, 9.879, 20.124], [3.651, 1.166, 15.998], [6.963, 6.001, 17.101], [8.386, 7.698, 19.056], [8.753, 3.93, 15.792], [3.248, 7.017, 11.608], [8.602, 2.49, 20.587], [5.247, 1.91, 15.686], [6.228, 0.74, 14.968], [3.698, 8.159, 16.37], [7.525, 9.547, 17.369]]}, "run_times": ["melt and quench of 2 cells with the learned potential PET-MAD, 64 runs (168 atoms): 3,523 to 6,731 s each on 4 vCPUs (AMD EPYC, Intel Xeon).", "r²SCAN relaxation, 121 runs (168 atoms): 166 to 1,417 s each on 16 vCPUs (AMD EPYC, Intel Xeon).", "HSE06 single point, 3 runs (168 atoms): 482 to 1,076 s each on 16 vCPUs (AMD EPYC, Intel Xeon)."]}